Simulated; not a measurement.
{"series": "Ions by the loss of O from WOF4L (L neutral), in the gas", "what_changes": "the ligand L", "about": "These values are gathered from the members' own records, and the series may have further members that aren't given here. A pair of members is compared in the methods that have both. The methods disagree on it if two put it in opposite orders, each by more than any stated margin, and it's otherwise too close to tell if one is within that margin. Signs are counted likewise. A percentage is null where the mean size is within the margin. Agreement between methods doesn't show that they're right.", "quantities": [{"quantity": "the threshold at 0 K of dissociative attachment, with the electron on what is lost, in eV"}, {"quantity": "the threshold at 0 K of dissociative ionisation, in eV", "methods_and_checks": ["A threshold is the least energy that an electron has to bring for the parts at rest, with no barrier or resonance calculated, and a negative one means that the step gives out energy. Single points in PySCF, in a triple-zeta basis with diffuse functions (quadruple zeta for CCSD(T)), on ωB97X-D3(BJ) structures, with a shared spin–orbit shift and, unless the value is vertical, zero-point energy. A member may never have been made. Each ion has the lowest form that any start reached. Other isomers weren't searched for, and may lie lower. The check that follows covers only the members that are marked as within it. On 16 measured thresholds of dissociative ionisation (of halomethanes, three hydrides and three carbonyls), ωB97M-V is off by a mean of 0.25 eV (2.1%), which passes the limit of 3% that was set beforehand, as do its trends."], "members": [{"member": "e⁻ + WOF4(AsH3) → WF4(AsH3)⁺ + O + 2 e⁻ (L = AsH3, arsine)", "ωB97M-V": 14.7, "PBE0-D3(BJ)": 14.63, "r²SCAN-D4": 15.0, "B2GP-PLYP-D3(BJ)": 15.04, "CCSD(T)": 15.01}, {"member": "e⁻ + WOF4(NHMe2) → WF4(NHMe2)⁺ + O + 2 e⁻ (L = NHMe2, dimethylamine)", "ωB97M-V": 14.23, "PBE0-D3(BJ)": 14.18, "r²SCAN-D4": 14.55, "B2GP-PLYP-D3(BJ)": 14.6}, {"member": "e⁻ + WOF4(OMe2) → WF4(OMe2)⁺ + O + 2 e⁻ (L = OMe2, dimethyl ether)", "ωB97M-V": 14.41, "PBE0-D3(BJ)": 14.35, "r²SCAN-D4": 14.72, "B2GP-PLYP-D3(BJ)": 14.76}], "agreement": {"margin": 0.05, "all methods": {"on_each_member's_sign": {"agree": 3, "disagree": 0}, "on_each_pair's_order": {"agree": 3, "disagree": 0}}, "PBE0-D3(BJ) against ωB97M-V": {"on_each_member's_sign": {"agree": 3, "disagree": 0}, "on_each_pair's_order": {"agree": 3, "disagree": 0}, "mean_difference": -0.06, "mean_absolute_difference_as_percent_of_the_mean_size": 0.4, "mean_absolute_difference_in_changes_between_members_as_percent_of_their_mean_size": 4.3}, "r²SCAN-D4 against ωB97M-V": {"on_each_member's_sign": {"agree": 3, "disagree": 0}, "on_each_pair's_order": {"agree": 3, "disagree": 0}, "mean_difference": 0.31, "mean_absolute_difference_as_percent_of_the_mean_size": 2.1, "mean_absolute_difference_in_changes_between_members_as_percent_of_their_mean_size": 4.3}, "B2GP-PLYP-D3(BJ) against ωB97M-V": {"on_each_member's_sign": {"agree": 3, "disagree": 0}, "on_each_pair's_order": {"agree": 3, "disagree": 0}, "mean_difference": 0.353, "mean_absolute_difference_as_percent_of_the_mean_size": 2.4, "mean_absolute_difference_in_changes_between_members_as_percent_of_their_mean_size": 6.4}}}, {"quantity": "the threshold at 0 K of dissociative attachment, with the electron on what remains, in eV"}]}